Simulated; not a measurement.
{"formula": "AgAlTe2", "space_group": "I-42d", "property": "point defect", "of": {"defect": "N on Te's site"}, "method": {"name": "r²SCAN+rVV10 supercell at one k-point, searched from several starting structures in PBEsol, corrected for its size, and set against HSE06's band edges", "program": "VASP 6.6.1, with our DFT code for the band edges and the permittivity, and pydefect 0.10.1 for the correction", "known_error": "Twenty-four acceptors' levels were 0.26 eV from measured ones on average, and mostly too deep; formation energies were 0.5 eV off for Schottky and Frenkel pairs, nearly all in halides, and a like calculation of neutral oxygen vacancies was 0.8 eV off."}, "notes": ["Charges from +1 to −1 were calculated, in a supercell of 48 atoms whose images lie 11.7 Å apart. There, at one mean-value k-point, away from Γ, VASP relaxed seven defect structures with PBEsol, and then, with r²SCAN+rVV10, the best at each charge that the defect held. A relaxation stops, often at its first step in the second functional, once it is predicted to gain under 4 meV more in the first or 8 meV in the second, and that gain is counted. One that runs out of steps may have up to 50 meV left. The size correction (after Kumagai and Oba) uses a static permittivity of 9.3 to 9.4 by axis.", "N₂ is taken as no richer than at 1000 K and 1 bar, and all else is at 0 K.", "Only the nearest neighbours are listed, so longer bonds may be left out.", "The remaining notes are on the crystal's structure and ground state.", "r²SCAN+rVV10 puts Cu's and Ag's filled d levels too high, so such a compound's gap is typically 0.6 to 1.1 eV too narrow, and can close.", "With spin–orbit coupling a gap in r²SCAN+rVV10 is usually too narrow, so it needn't be nearer the real one than the gap without."], "caution": "Some of these results are doubtful; see the notes after them.", "structure": {"cell": {"a": 6.344, "c": 12.019}, "sites": [["Ag", "4a", 0, 0, 0], ["Al", "4b", 0, 0, 0.5], ["Te", "8d", 0.2706, 0.25, 0.125]], "relaxed_in": "r²SCAN+rVV10", "starting_structure": "a measured one from the Crystallography Open Database"}, "values": {"host_band_gap_eV": 2.12, "stable_charges": [0, -1], "transition_levels": [{"charges": "0/-1", "above_valence_band_eV": 0.07, "below_conduction_band_eV": 2.05, "kind": "shallow acceptor"}], "formation_energy_with_fermi_level_at_valence_band_top_eV": {"0": 3.5, "-1": 3.57}, "formation_energy_with_fermi_level_in_mid_gap_eV": 2.51, "growth_for_these_energies": {"favours_the_defect": "most", "chemical_potentials_from_elements_at_0_K_eV": {"N": -1.89, "Te": 0.0}, "in_equilibrium_with": ["elemental Te", "solid Ag₂Te from the Materials Project", "solid AlN from the Materials Project"]}}, "ground_state": {"method": "r²SCAN+rVV10", "program": "our DFT code", "energy_above_hull_meV_per_atom": 0, "magnetic_order": "none"}, "notes_on_the_results": {"notes": ["Aligned by the mean electrostatic potential, HSE06's valence-band top lies 0.31 eV below r²SCAN+rVV10's, and its conduction-band bottom 0.10 eV above r²SCAN+rVV10's, whose gap is 1.70 eV with the supercell's settings. These values leave out spin–orbit coupling, which narrows the ground state's gap by 0.16 eV. Unless it is said below, a deep level stays put while those edges move, so its depth changes by that edge's shift.", "The level (0/−1) is shallow: no deeper state of its hole was found by a search that began in PBEsol, and a hydrogen-like model with a calculated band mass of 0.44 free-electron masses binds it by roughly 0.068 eV.", "At a charge of −1, it has 2 Al at 1.82 Å and 2 Ag at 2.30 Å, where Te had 2 Al at 2.62 Å and 2 Ag at 2.78 Å, and lies 0.4 Å off the site, and 2 Ag atoms have moved 0.8 Å towards the defect's site.", "With the Fermi level at the valence-band top, the formation energy is 4.80 eV at a charge of +1. By these runs that charge is never stable, and in a larger cell the defect may not keep it."]}, "run_times": {"this_property": ["Our DFT code, r²SCAN single point, 2 runs (8 atoms): 4 s (36 k-points) and 7 s (147 k-points) on 4 vCPUs (AMD EPYC).", "Our DFT code, r²SCAN single point with band energies, 3 runs (8 atoms): from 6 s (36 k-points, bands at 3 k-points) to 15 s (36 k-points, bands at 49 k-points) on 4 vCPUs (AMD EPYC), summing to 27 s.", "Our DFT code, HSE06 single point with band energies (8 atoms, 75 k-points, bands at 4 k-points): 1.8 min on 16 vCPUs (AMD EPYC).", "Our DFT code, r²SCAN DFPT Γ-point phonons, permittivity and Born charges with their ground state (8 atoms, 75 k-points, 6×6×6 k-mesh for the density and further k-points of its own for the field's response): 60 s on 16 vCPUs (AMD EPYC).", "pydefect, finite-size charge corrections, 6 runs: 2 s each on 4 vCPUs (Intel Xeon), summing to 12 s.", "Its runs, timed or not, include those on the perfect crystal, and any on an element, but not those behind its hull of competing phases."]}}